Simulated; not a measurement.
{"material": "Sb(0001) on TiSi₂(111) (C49 structure)", "family": "metal films on silicides and a germanide", "design": {"metal": "Sb(0001)", "substrate": "C49-TiSi2(111)"}, "interface": "Sb(0001) on TiSi₂(111) (C49 structure)", "metal_structure": "α-arsenic", "model": "A clean film on a clean face, at 0 K. It is strained to a common cell with at least six of its atoms to a layer, and never to a smaller one or a multiple of that, even where the two lattices match, so it usually meets the face at many different sites. The work of adhesion is the work to part them, or twice the metal's surface energy if that is less. The contact angle follows from it by the Young–Dupré equation.", "method": "r²SCAN+rVV10 with PAW at 450 eV, in the DFT code. The learned potential PET-MAD searched for the face's reconstruction and the film's placing, and DFT relaxed the lowest that it found, with the ceramic's lower half held and the film's outer layers rigid. There is no dipole correction. The metal's surface energy is for the film's own strain, by r²SCAN+rVV10, with its own PAW datasets and a smooth cutoff centred on 300 eV. The crystal was strained in the plane as the film is, and its planes' spacing was relaxed. A slab of eight such planes, with one cell in the plane and so no room to reconstruct, was relaxed along its normal, and counted from that crystal. Left free, its planes had moved sideways by under 0.5 Å. With no strain that method gives 0.29 J/m², against 0.30 at 450 eV in the DFT code. Each material's crystal, the ceramic's surface energy and an insulator's band edges were calculated once beforehand, and aren't among this design's timed runs. The crystals and edges are from the DFT code, and a surface energy whose method isn't given above is from the DFT code.", "check_against_measurements": {"summary": "No measurement of wetting was found for these crystals, so the values are unchecked. On insulating oxides and halides, the same method's changes were 0.73 J/m² off, against 0.84 for predicting none.", "properties": {}}, "caution": "Some of these results are doubtful; see the notes after them.", "work_of_adhesion_J_per_m2": 0.67, "work_to_part_J_per_m2": 0.74, "work_to_part_before_sides_relax_J_per_m2": 0.9, "work_to_part_by_PET_MAD_J_per_m2": 0.5, "given_back_as_sides_relax_J_per_m2": {"film": 0.12, "ceramic": 0.04}, "contact_angle_degrees": 0, "metal_surface_energy_J_per_m2": 0.34, "ceramic_surface_energy_mean_of_both_faces_J_per_m2": 1.95, "first_layer_above_highest_ceramic_atom_angstrom": 2.21, "first_layer_to_nearest_ceramic_atom": {"Sb–Si": {"least_angstrom": 2.6, "mean_angstrom": 2.9, "film_atoms": 6, "film_atoms_near_the_least": 4, "near_means_within_angstrom": 0.35}, "Sb–Ti": {"least_angstrom": 2.89, "mean_angstrom": 3.81, "film_atoms": 6, "film_atoms_near_the_least": 1, "near_means_within_angstrom": 0.35}}, "in_the_top_angstrom_of_a_cell_of_the_bare_face": "3 Si and 1 Ti", "area_angstrom2": 102.9, "film_principal_strains": [0.0552, 0.0023], "angle_as_laid_between_film_shortest_in_plane_bond_and_face_shortest_repeat_degrees": 31.3, "k_mesh": [3, 2, 1], "crystals": ["TiSi₂ is indexed in Cmcm, with a = 3.521 Å, b = 13.469 Å, c = 3.562 Å, as DFT relaxed it. It started from the Materials Project's entry mp-1077503, which PET-MAD relaxed first.", "Sb is indexed in R-3m, with a = 4.328 Å, c = 11.344 Å, as DFT relaxed it. It started from the Crystallography Open Database's entry 9009655, which PET-MAD relaxed first."], "structure_relaxed_by_PET_MAD": {"cell_angstrom": [[-6.07, 4.929, 0.0], [-8.742, -9.859, 0.0], [0.0, 0.0, 31.384]], "elements": ["Si", "Si", "Si", "Ti", "Ti", "Ti", "Ti", "Ti", "Ti", "Si", "Si", "Si", "Si", "Si", "Si", "Si", "Si", "Si", "Si", "Si", "Si", "Ti", "Ti", "Ti", "Ti", "Ti", "Ti", "Si", "Si", "Si", "Si", "Si", "Si", "Si", "Si", "Si", "Si", "Si", "Si", "Ti", "Ti", "Ti", "Ti", "Ti", "Ti", "Si", "Si", "Si", "Si", "Si", "Si", "Si", "Si", "Si", "Si", "Si", "Si", "Ti", "Ti", "Ti", "Ti", "Ti", "Ti", "Si", "Si", "Si", "Si", "Si", "Si", "Si", "Si", "Si", "Sb", "Sb", "Sb", "Sb", "Sb", "Sb", "Sb", "Sb", "Sb", "Sb", "Sb", "Sb", "Sb", "Sb", "Sb", "Sb", "Sb", "Sb", "Sb", "Sb", "Sb", "Sb", "Sb", "Sb", "Sb", "Sb", "Sb", "Sb", "Sb", "Sb", "Sb", "Sb", "Sb", "Sb", "Sb", "Sb"], "positions_angstrom": [[-8.08, -6.868, 5.5], [-6.299, 2.991, 5.5], [-7.189, -1.939, 5.5], [-8.185, -4.316, 5.846], [-9.076, -9.245, 5.846], [-7.294, 0.614, 5.846], [-5.698, -6.085, 6.572], [-12.659, -6.085, 6.572], [-4.807, -1.156, 6.572], [-12.644, -3.538, 6.356], [-4.792, 1.391, 6.356], [-5.683, -3.538, 6.356], [-9.344, -0.308, 7.154], [-10.235, -5.237, 7.154], [-2.384, -0.308, 7.154], [-9.791, -2.762, 7.19], [-10.682, -7.691, 7.19], [-2.83, -2.762, 7.19], [-14.159, -4.496, 8.098], [-6.308, 0.433, 8.098], [-7.198, -4.496, 8.098], [-7.373, -1.949, 8.179], [-8.264, -6.878, 8.179], [-6.482, 2.98, 8.179], [-11.703, -3.685, 8.912], [-3.852, 1.244, 8.912], [-4.742, -3.685, 8.912], [-5.685, -6.065, 9.05], [-12.646, -6.065, 9.05], [-4.794, -1.136, 9.05], [-9.323, -2.85, 9.744], [-10.214, -7.779, 9.744], [-8.432, 2.079, 9.744], [-8.887, -0.384, 9.746], [-9.778, -5.313, 9.746], [-1.926, -0.384, 9.746], [-7.281, -7.036, 10.534], [-5.515, 2.829, 10.55], [-6.413, -2.097, 10.529], [-14.347, -4.472, 10.681], [-6.501, 0.46, 10.678], [-7.403, -4.47, 10.664], [-10.804, -1.318, 11.376], [-11.706, -6.251, 11.395], [-3.84, -1.311, 11.366], [-11.885, -3.694, 11.549], [-4.054, 1.234, 11.53], [-4.942, -3.686, 11.494], [-8.454, -0.474, 12.171], [-9.348, -5.389, 12.185], [-1.478, -0.462, 12.211], [-8.887, -2.919, 12.242], [-9.798, -7.853, 12.177], [-8.015, 1.996, 12.179], [-13.372, -4.638, 13.316], [-5.546, 0.293, 13.372], [-6.466, -4.632, 13.267], [-7.404, -7.011, 13.054], [-5.626, 2.848, 13.104], [-6.487, -2.066, 13.05], [-10.758, -3.838, 13.87], [-2.929, 1.081, 13.772], [-3.863, -3.892, 13.745], [-10.96, -1.291, 14.104], [-11.761, -6.235, 14.21], [-3.935, -1.353, 14.2], [-8.285, -3.046, 14.638], [-9.296, -7.93, 14.637], [-7.657, 1.975, 14.54], [-7.944, -0.506, 14.62], [-8.809, -5.46, 14.507], [-1.037, -0.541, 14.607], [-3.689, -1.166, 16.925], [-4.953, 3.009, 16.397], [-6.507, -4.408, 16.776], [-8.056, -0.438, 17.208], [-9.297, -7.831, 17.224], [-10.902, -3.636, 16.794], [-7.513, 2.237, 18.135], [-3.2, 1.375, 18.271], [-10.636, -1.195, 18.358], [-6.008, -2.097, 18.488], [-13.234, -4.604, 18.286], [-8.891, -5.188, 18.352], [-5.557, 0.548, 20.592], [-1.065, -0.274, 20.592], [-8.471, -2.738, 20.592], [-3.979, -3.56, 20.592], [-11.385, -6.025, 20.592], [-6.893, -6.846, 20.592], [-3.533, -1.095, 22.102], [-5.111, 3.012, 22.102], [-6.448, -4.382, 22.102], [-8.025, -0.274, 22.102], [-9.362, -7.668, 22.102], [-10.94, -3.56, 22.102], [-7.58, 2.191, 24.374], [-3.088, 1.369, 24.374], [-10.494, -1.095, 24.374], [-6.002, -1.917, 24.374], [-13.408, -4.382, 24.374], [-8.916, -5.203, 24.374], [-5.557, 0.548, 25.884], [-1.065, -0.274, 25.884], [-8.471, -2.738, 25.884], [-3.979, -3.56, 25.884], [-11.385, -6.025, 25.884], [-6.893, -6.846, 25.884]]}, "structure_relaxed_by_DFT": {"cell_angstrom": [[-6.07, 4.929, 0.0], [-8.742, -9.859, 0.0], [0.0, 0.0, 31.384]], "elements": ["Si", "Si", "Si", "Ti", "Ti", "Ti", "Ti", "Ti", "Ti", "Si", "Si", "Si", "Si", "Si", "Si", "Si", "Si", "Si", "Si", "Si", "Si", "Ti", "Ti", "Ti", "Ti", "Ti", "Ti", "Si", "Si", "Si", "Si", "Si", "Si", "Si", "Si", "Si", "Si", "Si", "Si", "Ti", "Ti", "Ti", "Ti", "Ti", "Ti", "Si", "Si", "Si", "Si", "Si", "Si", "Si", "Si", "Si", "Si", "Si", "Si", "Ti", "Ti", "Ti", "Ti", "Ti", "Ti", "Si", "Si", "Si", "Si", "Si", "Si", "Si", "Si", "Si", "Sb", "Sb", "Sb", "Sb", "Sb", "Sb", "Sb", "Sb", "Sb", "Sb", "Sb", "Sb", "Sb", "Sb", "Sb", "Sb", "Sb", "Sb", "Sb", "Sb", "Sb", "Sb", "Sb", "Sb", "Sb", "Sb", "Sb", "Sb", "Sb", "Sb", "Sb", "Sb", "Sb", "Sb", "Sb", "Sb"], "positions_angstrom": [[-8.08, -6.868, 5.5], [-6.299, 2.991, 5.5], [-7.189, -1.939, 5.5], [-8.185, -4.316, 5.846], [-9.076, -9.245, 5.846], [-7.294, 0.614, 5.846], [-5.698, -6.085, 6.572], [-12.659, -6.085, 6.572], [-4.807, -1.156, 6.572], [-12.644, -3.538, 6.356], [-4.792, 1.391, 6.356], [-5.683, -3.538, 6.356], [-9.344, -0.308, 7.154], [-10.235, -5.237, 7.154], [-2.384, -0.308, 7.154], [-9.791, -2.762, 7.19], [-10.682, -7.691, 7.19], [-2.83, -2.762, 7.19], [-14.159, -4.496, 8.098], [-6.308, 0.433, 8.098], [-7.198, -4.496, 8.098], [-7.373, -1.949, 8.179], [-8.264, -6.878, 8.179], [-6.482, 2.98, 8.179], [-11.703, -3.685, 8.912], [-3.852, 1.244, 8.912], [-4.742, -3.685, 8.912], [-5.685, -6.065, 9.05], [-12.646, -6.065, 9.05], [-4.794, -1.136, 9.05], [-9.323, -2.85, 9.744], [-10.214, -7.779, 9.744], [-8.432, 2.079, 9.744], [-8.887, -0.384, 9.746], [-9.778, -5.313, 9.746], [-1.926, -0.384, 9.746], [-7.258, -7.055, 10.546], [-5.485, 2.816, 10.56], [-6.388, -2.112, 10.539], [-14.333, -4.496, 10.682], [-6.487, 0.44, 10.676], [-7.391, -4.494, 10.66], [-10.804, -1.318, 11.403], [-11.702, -6.264, 11.426], [-3.84, -1.319, 11.372], [-11.879, -3.704, 11.573], [-4.049, 1.223, 11.546], [-4.928, -3.692, 11.502], [-8.434, -0.484, 12.166], [-9.318, -5.41, 12.189], [-1.46, -0.475, 12.215], [-8.869, -2.939, 12.241], [-9.772, -7.872, 12.166], [-7.99, 1.987, 12.176], [-13.329, -4.64, 13.371], [-5.512, 0.291, 13.383], [-6.38, -4.641, 13.253], [-7.372, -7.024, 13.083], [-5.602, 2.845, 13.144], [-6.476, -2.072, 13.079], [-10.72, -3.87, 13.894], [-2.903, 1.062, 13.766], [-3.82, -3.882, 13.733], [-10.863, -1.302, 14.116], [-11.715, -6.26, 14.21], [-3.938, -1.343, 14.173], [-8.271, -3.092, 14.676], [-9.312, -7.964, 14.623], [-7.585, 1.892, 14.53], [-8.0, -0.56, 14.623], [-8.813, -5.506, 14.533], [-1.081, -0.575, 14.638], [-3.609, -1.223, 16.932], [-4.973, 2.965, 16.457], [-6.621, -4.395, 16.726], [-8.034, -0.452, 17.225], [-9.295, -7.835, 17.218], [-10.88, -3.636, 16.77], [-7.509, 2.183, 18.248], [-3.171, 1.337, 18.306], [-10.635, -1.208, 18.331], [-5.982, -2.113, 18.452], [-13.211, -4.612, 18.259], [-8.921, -5.181, 18.375], [-5.568, 0.548, 20.528], [-1.076, -0.273, 20.528], [-8.482, -2.738, 20.528], [-3.99, -3.56, 20.528], [-11.396, -6.024, 20.528], [-6.904, -6.846, 20.528], [-3.544, -1.095, 22.039], [-5.122, 3.013, 22.039], [-6.458, -4.381, 22.039], [-8.036, -0.273, 22.039], [-9.373, -7.667, 22.039], [-10.951, -3.56, 22.039], [-7.591, 2.191, 24.31], [-3.099, 1.37, 24.31], [-10.505, -1.095, 24.31], [-6.013, -1.917, 24.31], [-13.419, -4.381, 24.31], [-8.927, -5.203, 24.31], [-5.568, 0.548, 25.82], [-1.076, -0.273, 25.82], [-8.482, -2.738, 25.82], [-3.99, -3.56, 25.82], [-11.396, -6.024, 25.82], [-6.904, -6.846, 25.82]]}, "work_of_adhesion_is_capped": "The calculated work to part is larger than the metal's own work of cohesion, so the work of adhesion is the latter. The work to part is the interface's, and a margin of under about 0.1 J/m² doesn't settle which would break first.", "notes_on_the_results": {"warnings": ["To fit the cell, the film's area is enlarged by over 5%. The metal's surface energy is that strained film's. The comparison with measurements used unstrained ones, so it doesn't test this one.", "The work to part, the contact angle and any cap on the work of adhesion are the strained film's too. A thick film or a drop would shed the strain, and its values would need a less strained cell."]}, "run_times": ["search of a film's placings with PET-MAD (108 atoms): 156 s on 16 vCPUs (AMD EPYC).", "r²SCAN+rVV10 relaxation of a slab, 5 runs (36 to 108 atoms): 47 to 116 s each on 16 vCPUs (AMD EPYC, Intel Xeon).", "r²SCAN+rVV10 relaxation of a metal's crystal and slab, 4 runs (8 atoms): 15 to 34 s each on 16 vCPUs (AMD EPYC, Intel Xeon)."]}